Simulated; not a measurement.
{"material": "β-In₀.₂₅Ga₁.₇₅O₃/β-Al₀.₂₅Ga₁.₇₅O₃ on β-Ga₂O₃(−201)", "family": "junctions of β-Ga₂O₃'s alloys", "design": {"substrate": "beta-Ga2O3", "face": "-201", "first": "beta-In0.25Ga1.75O3", "second": "beta-Al0.25Ga1.75O3"}, "junction": "β-In₀.₂₅Ga₁.₇₅O₃/β-Al₀.₂₅Ga₁.₇₅O₃ on β-Ga₂O₃(−201)", "structure": "β-gallia", "substrate": "β-Ga₂O₃", "face": "(−201)", "method": {"program": "dft", "version": "0.2.0 for most permittivities and relaxations of superlattices", "settings": "PAW at 520 eV. Each layer is relaxed in r²SCAN as a strained bulk crystal. Its band edges are those of a dielectric-dependent hybrid, which is PBE0 with its share of exact exchange set once to the inverse of the layer's electronic permittivity in r²SCAN. r²SCAN adds the shifts from a finer k-mesh and from spin–orbit coupling. The potentials at the atoms of an r²SCAN superlattice line up the two layers, whose middles are held while the interfaces relax, and the barriers are the mean of its two interfaces'."}, "check_against_measurements": {"summary": "The barrier for electrons was compared with 10 measured junctions of β-(Al,Ga)₂O₃ on β-Ga₂O₃ (Bhuiyan et al., 2020, 2021 and 2023; Wakabayashi et al., 2018), each a valence offset from photoemission plus measured gaps, with up to 52% Al, which was rounded to eighths. Its mean error was 0.07 eV in a value and 0.12 eV in a change between two junctions, but nine of the ten come from one laboratory and are uncertain by 0.15 to 0.2 eV, and four are on (100), which isn't offered here since its calculated value depends by up to 0.2 eV on where the alloy's cell is cut. The barrier for holes, on which the type of alignment rests, failed its check, and the face's effect, alloys with In or more Al, other substrates and the gaps are unchecked.", "properties": {"barrier for electrons": {"bar": "met", "least_change_taken_as_resolved": "0.2 eV"}}, "failed": {"barrier for holes": "an error in a change of 0.133 eV, against a bar of 0.06 and 0.125 for predicting no change"}}, "warnings": "An alloy is one small ordered cell, the interfaces are undoped, and the atoms don't vibrate. Whether a layer could be grown, or would relax its strain, separate or take another structure, is untested.", "definitions": "The barrier for electrons is the second layer's conduction edge less the first's, and that for holes is the first's valence edge less the second's. Of the four methods, the last is the result, and the only one that the check against measurements speaks of. The substrate only sets the lattice in the plane. Strain is positive under tension, against a lattice that in an alloy is interpolated linearly between calculated ones.", "barriers_from_the_first_layer_into_the_second_eV": {"r²SCAN": {"electrons": 0.172, "holes": 0.114}, "HSE06": {"electrons": 0.172, "holes": 0.11}, "dielectric-dependent hybrid": {"electrons": 0.208, "holes": 0.167}, "that hybrid with spin–orbit coupling": {"electrons": 0.208, "holes": 0.167}}, "calculated_alignment": "straddling (type I)", "layers": [{"material": "β-In₀.₂₅Ga₁.₇₅O₃", "is_an_ordered_model_of_an_alloy": true, "strains_along_the_cell_vectors_in_the_plane_percent": [-1.73, -1.52], "principal_strains_in_the_plane_percent": [-1.73, -1.52], "strain_along_the_growth_percent": 1.47, "mean_bonds_A": {"In–O": 2.131, "Ga–O": 1.998, "Ga–O in tetrahedra": 1.841}, "electronic_permittivity_r2scan": 3.8, "share_of_exact_exchange": 0.263, "orbitals_of_the_edges_r2scan": {"valence": {"O 2p": 0.982, "Ga 4p": 0.005, "Ga 3d": 0.007}, "conduction": {"O 2s": 0.312, "O 2p": 0.015, "In 5s": 0.106, "Ga 4s": 0.551, "Ga 4p": 0.015}}, "gap_eV": {"r²SCAN": 2.869, "HSE06": 4.012, "dielectric-dependent hybrid": 4.871, "that hybrid with spin–orbit coupling": 4.871}, "structure_before_relaxing_A": {"symbols": ["O", "O", "O", "O", "O", "O", "O", "O", "O", "O", "O", "O", "In", "Ga", "Ga", "Ga", "Ga", "Ga", "Ga", "Ga"], "cell": [[14.736743, 0.0, 0.0], [0.0, 3.039, 0.0], [3.49554, 0.0, 4.776452]], "positions": [[3.307989, 0.0, 1.03649], [10.67636, 1.5195, 1.03649], [13.0742, 0.0, 1.050819], [5.705828, 1.5195, 1.050819], [8.235743, 0.0, 1.26576], [15.604115, 1.5195, 1.26576], [9.99654, 0.0, 3.510692], [2.628169, 1.5195, 3.510692], [5.158084, 0.0, 3.725632], [12.526455, 1.5195, 3.725632], [14.924294, 0.0, 3.739962], [7.555923, 1.5195, 3.739962], [5.031466, 0.0, 0.028659], [12.399838, 1.5195, 0.028659], [13.200817, 0.0, 4.747793], [5.832445, 1.5195, 4.747793], [14.756219, 0.0, 1.838934], [7.387848, 1.5195, 1.838934], [3.476064, 0.0, 2.937518], [10.844436, 1.5195, 2.937518]]}, "structure_after_relaxing_A": {"symbols": ["O", "O", "O", "O", "O", "O", "O", "O", "O", "O", "O", "O", "In", "Ga", "Ga", "Ga", "Ga", "Ga", "Ga", "Ga"], "cell": [[14.736743, 0.0, 0.0], [0.0, 3.039, 0.0], [3.434852, 0.0, 4.799467]], "positions": [[3.158872, 0.0, 1.077768], [10.693523, 1.5195, 0.992275], [13.031119, 0.0, 1.060572], [5.746108, 1.5195, 1.242337], [8.277822, -0.0, 1.256624], [15.507452, 1.5195, 1.295759], [10.113248, -0.0, 3.423525], [2.555837, 1.5195, 3.535228], [5.003913, 0.0, 3.806864], [12.551411, 1.5195, 3.733213], [14.893311, -0.0, 3.752613], [7.410018, 1.5195, 3.72015], [5.070134, -0.0, 0.001222], [12.417858, 1.5195, -0.011127], [13.17319, 0.0, 4.773015], [5.647355, 1.5195, 4.807818], [14.676385, 0.0, 1.891449], [7.440433, 1.5195, 1.869412], [3.389092, -0.0, 2.931362], [10.958874, 1.5195, 2.834595]]}}, {"material": "β-Al₀.₂₅Ga₁.₇₅O₃", "is_an_ordered_model_of_an_alloy": true, "strains_along_the_cell_vectors_in_the_plane_percent": [0.47, 0.53], "principal_strains_in_the_plane_percent": [0.47, 0.53], "strain_along_the_growth_percent": -0.39, "mean_bonds_A": {"Al–O": 1.949, "Ga–O": 1.999, "Ga–O in tetrahedra": 1.846}, "electronic_permittivity_r2scan": 3.67, "share_of_exact_exchange": 0.272, "orbitals_of_the_edges_r2scan": {"valence": {"O 2p": 0.984, "Ga 3d": 0.011}, "conduction": {"O 2s": 0.313, "O 2p": 0.026, "Al 3s": 0.04, "Ga 4s": 0.609, "Ga 4p": 0.011}}, "gap_eV": {"r²SCAN": 3.155, "HSE06": 4.294, "dielectric-dependent hybrid": 5.246, "that hybrid with spin–orbit coupling": 5.247}, "structure_before_relaxing_A": {"symbols": ["O", "O", "O", "O", "O", "O", "O", "O", "O", "O", "O", "O", "Al", "Ga", "Ga", "Ga", "Ga", "Ga", "Ga", "Ga"], "cell": [[14.736743, 0.0, 0.0], [0.0, 3.039, 0.0], [3.402257, 0.0, 4.657351]], "positions": [[3.287746, 0.0, 1.010645], [10.656118, 1.5195, 1.010645], [13.053677, 0.0, 1.024617], [5.685306, 1.5195, 1.024617], [8.211023, 0.0, 1.234198], [15.579395, 1.5195, 1.234198], [9.927978, 0.0, 3.423153], [2.559606, 1.5195, 3.423153], [5.085323, 0.0, 3.632734], [12.453695, 1.5195, 3.632734], [14.851254, 0.0, 3.646706], [7.482883, 1.5195, 3.646706], [5.030906, 0.0, 0.027944], [12.399278, 1.5195, 0.027944], [13.108094, 0.0, 4.629407], [5.739723, 1.5195, 4.629407], [14.720306, 0.0, 1.79308], [7.351934, 1.5195, 1.79308], [3.418695, 0.0, 2.864271], [10.787067, 1.5195, 2.864271]]}, "structure_after_relaxing_A": {"symbols": ["O", "O", "O", "O", "O", "O", "O", "O", "O", "O", "O", "O", "Al", "Ga", "Ga", "Ga", "Ga", "Ga", "Ga", "Ga"], "cell": [[14.736743, 0.0, 0.0], [0.0, 3.039, 0.0], [3.432962, 0.0, 4.652883]], "positions": [[3.368711, 0.0, 0.991434], [10.654506, 1.5195, 1.024085], [13.08203, 0.0, 1.016661], [5.683119, 1.5195, 0.95898], [8.193188, -0.0, 1.232656], [15.615507, 1.5195, 1.220274], [9.892253, -0.0, 3.465422], [2.59702, 1.5195, 3.422], [5.134823, 0.0, 3.61963], [12.437249, 1.5195, 3.636368], [14.863628, -0.0, 3.646356], [7.541167, 1.5195, 3.656634], [5.032664, 0.0, 0.010195], [12.402279, 1.5195, 0.020639], [13.109894, -0.0, 4.644942], [5.801501, 1.5195, 4.635885], [14.74413, 0.0, 1.785835], [7.320147, 1.5195, 1.794078], [3.464988, 0.0, 2.856293], [10.758251, 1.5195, 2.89046]]}}], "superlattice": {"thicknesses_A": {"β-Al₀.₂₅Ga₁.₇₅O₃": 14.0, "β-In₀.₂₅Ga₁.₇₅O₃": 14.4}, "atoms_held": [1, 4, 7, 10, 13, 16, 19, 22, 25, 28, 31, 34, 37, 40, 43, 46, 49, 52, 55, 58, 61, 64, 67, 70, 73, 76, 79, 82, 85, 88, 91, 94, 97, 100, 103, 106, 109, 112, 115, 118], "structure_before_relaxing_A": {"symbols": ["O", "O", "O", "O", "O", "O", "O", "O", "O", "O", "O", "O", "O", "O", "O", "O", "O", "O", "O", "O", "O", "O", "O", "O", "O", "O", "O", "O", "O", "O", "O", "O", "O", "O", "O", "O", "Al", "Al", "Al", "Ga", "Ga", "Ga", "Ga", "Ga", "Ga", "Ga", "Ga", "Ga", "Ga", "Ga", "Ga", "Ga", "Ga", "Ga", "Ga", "Ga", "Ga", "Ga", "Ga", "Ga", "O", "O", "O", "O", "O", "O", "O", "O", "O", "O", "O", "O", "O", "O", "O", "O", "O", "O", "O", "O", "O", "O", "O", "O", "O", "O", "O", "O", "O", "O", "O", "O", "O", "O", "O", "O", "In", "In", "In", "Ga", "Ga", "Ga", "Ga", "Ga", "Ga", "Ga", "Ga", "Ga", "Ga", "Ga", "Ga", "Ga", "Ga", "Ga", "Ga", "Ga", "Ga", "Ga", "Ga", "Ga"], "cell": [[14.736743, 0.0, 0.0], [0.0, 3.039, 0.0], [5.866699, 0.0, 28.35705]], "positions": [[3.368711, 0.0, 0.991434], [6.801673, 0.0, 5.644317], [10.234635, 0.0, 10.2972], [10.654506, 1.5195, 1.024085], [14.087468, 1.5195, 5.676968], [2.783687, 1.5195, 10.329851], [13.08203, 0.0, 1.016661], [1.778249, 0.0, 5.669544], [5.211211, 0.0, 10.322427], [5.683119, 1.5195, 0.95898], [9.116081, 1.5195, 5.611863], [12.549043, 1.5195, 10.264746], [8.193188, 0.0, 1.232656], [11.62615, 0.0, 5.885539], [15.059112, 0.0, 10.538422], [0.878764, 1.5195, 1.220274], [4.311726, 1.5195, 5.873157], [7.744688, 1.5195, 10.52604], [9.892253, 0.0, 3.465422], [13.325215, 0.0, 8.118305], [16.758177, 0.0, 12.771188], [2.59702, 1.5195, 3.422], [6.029982, 1.5195, 8.074883], [9.462944, 1.5195, 12.727766], [5.134823, 0.0, 3.61963], [8.567785, 0.0, 8.272513], [12.000747, 0.0, 12.925396], [12.437249, 1.5195, 3.636368], [15.870211, 1.5195, 8.289251], [4.56643, 1.5195, 12.942134], [14.863628, 0.0, 3.646356], [3.559847, 0.0, 8.299239], [6.992809, 0.0, 12.952122], [7.541167, 1.5195, 3.656634], [10.974129, 1.5195, 8.309517], [14.407091, 1.5195, 12.9624], [5.032664, 0.0, 0.010195], [8.465626, 0.0, 4.663078], [11.898588, 0.0, 9.315961], [12.402279, 1.5195, 0.020639], [1.098498, 1.5195, 4.673522], [4.53146, 1.5195, 9.326405], [13.109894, 0.0, 4.644942], [16.542856, 0.0, 9.297825], [5.239075, 0.0, 13.950708], [5.801501, 1.5195, 4.635885], [9.234463, 1.5195, 9.288768], [12.667425, 1.5195, 13.941651], [14.74413, 0.0, 1.785835], [3.440349, 0.0, 6.438718], [6.873311, 0.0, 11.091601], [7.320147, 1.5195, 1.794078], [10.753109, 1.5195, 6.446961], [14.186071, 1.5195, 11.099844], [3.464988, 0.0, 2.856293], [6.89795, 0.0, 7.509176], [10.330912, 0.0, 12.162059], [10.758251, 1.5195, 2.89046], [14.191213, 1.5195, 7.543343], [2.887432, 1.5195, 12.196226], [13.457758, 0.0, 15.036417], [16.89261, 0.0, 19.835884], [5.590719, 0.0, 24.635351], [6.255666, 1.5195, 14.950924], [9.690518, 1.5195, 19.750391], [13.12537, 1.5195, 24.549858], [8.593262, 0.0, 15.019221], [12.028114, 0.0, 19.818688], [15.462966, 0.0, 24.618155], [16.044994, 1.5195, 15.200986], [4.743103, 1.5195, 20.000453], [8.177955, 1.5195, 24.79992], [3.839965, 0.0, 15.215273], [7.274817, 0.0, 20.01474], [10.709669, 0.0, 24.814207], [11.069595, 1.5195, 15.254408], [14.504447, 1.5195, 20.053875], [17.939299, 1.5195, 24.853342], [5.675391, 0.0, 17.382174], [9.110243, 0.0, 22.181641], [12.545095, 0.0, 26.981108], [12.854723, 1.5195, 17.493877], [16.289575, 1.5195, 22.293344], [19.724427, 1.5195, 27.092811], [15.302799, 0.0, 17.765513], [18.737651, 0.0, 22.56498], [7.43576, 0.0, 27.364447], [8.113554, 1.5195, 17.691862], [11.548406, 1.5195, 22.491329], [14.983258, 1.5195, 27.290796], [10.455454, 0.0, 17.711262], [13.890306, 0.0, 22.510729], [17.325158, 0.0, 27.310196], [17.708904, 1.5195, 17.678799], [6.407013, 1.5195, 22.478266], [9.841865, 1.5195, 27.277733], [15.36902, 0.0, 13.959871], [4.067129, 0.0, 18.759338], [7.501981, 0.0, 23.558805], [7.980001, 1.5195, 13.947522], [11.414853, 1.5195, 18.746989], [14.849705, 1.5195, 23.546456], [8.735333, 0.0, 18.731664], [12.170185, 0.0, 23.531131], [15.605037, 0.0, 28.330598], [15.946241, 1.5195, 18.766467], [19.381093, 1.5195, 23.565934], [2.212503, 1.5195, 0.008351], [10.238528, 0.0, 15.850098], [13.67338, 0.0, 20.649565], [17.108232, 0.0, 25.449032], [17.739319, 1.5195, 15.828061], [6.437428, 1.5195, 20.627528], [9.87228, 1.5195, 25.426995], [13.687978, 0.0, 16.890011], [17.12283, 0.0, 21.689478], [5.820939, 0.0, 26.488945], [6.521017, 1.5195, 16.793244], [9.955869, 1.5195, 21.592711], [13.390721, 1.5195, 26.392178]]}, "structure_after_relaxing_A": {"symbols": ["O", "O", "O", "O", "O", "O", "O", "O", "O", "O", "O", "O", "O", "O", "O", "O", "O", "O", "O", "O", "O", "O", "O", "O", "O", "O", "O", "O", "O", "O", "O", "O", "O", "O", "O", "O", "Al", "Al", "Al", "Ga", "Ga", "Ga", "Ga", "Ga", "Ga", "Ga", "Ga", "Ga", "Ga", "Ga", "Ga", "Ga", "Ga", "Ga", "Ga", "Ga", "Ga", "Ga", "Ga", "Ga", "O", "O", "O", "O", "O", "O", "O", "O", "O", "O", "O", "O", "O", "O", "O", "O", "O", "O", "O", "O", "O", "O", "O", "O", "O", "O", "O", "O", "O", "O", "O", "O", "O", "O", "O", "O", "In", "In", "In", "Ga", "Ga", "Ga", "Ga", "Ga", "Ga", "Ga", "Ga", "Ga", "Ga", "Ga", "Ga", "Ga", "Ga", "Ga", "Ga", "Ga", "Ga", "Ga", "Ga", "Ga"], "cell": [[14.736743, 0.0, 0.0], [0.0, 3.039, 0.0], [5.866699, 0.0, 28.35705]], "positions": [[3.372881, 0.0, 0.944715], [6.801673, 0.0, 5.644317], [10.225084, -0.0, 10.293802], [10.639208, 1.5195, 0.996277], [14.087468, 1.5195, 5.676968], [2.802582, 1.5195, 10.282494], [13.067509, -0.0, 0.992171], [1.778249, 0.0, 5.669544], [5.197141, -0.0, 10.338052], [5.705214, 1.5195, 0.916648], [9.116081, 1.5195, 5.611863], [12.526068, 1.5195, 10.248649], [8.197004, 0.0, 1.206148], [11.62615, 0.0, 5.885539], [15.070479, 0.0, 10.562667], [0.8787, 1.5195, 1.210937], [4.311726, 1.5195, 5.873157], [7.733717, 1.5195, 10.516051], [9.887816, -0.0, 3.455269], [13.325215, 0.0, 8.118305], [16.986765, 0.0, 12.686457], [2.598004, 1.5195, 3.409806], [6.029982, 1.5195, 8.074883], [9.44332, 1.5195, 12.723259], [5.121804, -0.0, 3.604992], [8.567785, 0.0, 8.272513], [11.910627, -0.0, 12.993509], [12.424552, 1.5195, 3.630815], [15.870211, 1.5195, 8.289251], [4.69954, 1.5195, 12.952585], [14.857414, -0.0, 3.636407], [3.559847, 0.0, 8.299239], [7.04883, 0.0, 12.954763], [7.53636, 1.5195, 3.645897], [10.974129, 1.5195, 8.309517], [14.227314, 1.5195, 12.91702], [5.051862, 0.0, -0.029048], [8.465626, 0.0, 4.663078], [11.883215, -0.0, 9.297722], [12.38566, 1.5195, -0.012933], [1.098498, 1.5195, 4.673522], [4.536336, 1.5195, 9.297015], [13.107069, -0.0, 4.629092], [16.542856, 0.0, 9.297825], [5.318635, 0.0, 13.982756], [5.791764, 1.5195, 4.616243], [9.234463, 1.5195, 9.288768], [12.527716, 1.5195, 14.024689], [14.735882, -0.0, 1.761721], [3.440349, 0.0, 6.438718], [6.870117, -0.0, 11.101079], [7.330057, 1.5195, 1.775194], [10.753109, 1.5195, 6.446961], [14.156978, 1.5195, 11.061169], [3.452959, -0.0, 2.814741], [6.89795, 0.0, 7.509176], [10.297987, -0.0, 12.155555], [10.750351, 1.5195, 2.863699], [14.191213, 1.5195, 7.543343], [3.083861, 1.5195, 12.11167], [13.451814, -0.0, 15.080789], [16.89261, 0.0, 19.835884], [5.600676, 0.0, 24.637982], [6.274868, 1.5195, 14.985032], [9.690518, 1.5195, 19.750391], [13.10718, 1.5195, 24.600931], [8.608308, 0.0, 15.043174], [12.028114, 0.0, 19.818688], [15.478657, 0.0, 24.59826], [16.030311, 1.5195, 15.220556], [4.743103, 1.5195, 20.000453], [8.208266, 1.5195, 24.814678], [3.84529, 0.0, 15.25035], [7.274817, 0.0, 20.01474], [10.704632, -0.0, 24.797891], [11.066295, 1.5195, 15.268043], [14.504447, 1.5195, 20.053875], [17.950706, 1.5195, 24.864096], [5.686513, 0.0, 17.403106], [9.110243, 0.0, 22.181641], [12.331823, -0.0, 27.079612], [12.856013, 1.5195, 17.506892], [16.289575, 1.5195, 22.293344], [19.733914, 1.5195, 27.093743], [15.315665, 0.0, 17.77712], [18.737651, 0.0, 22.56498], [7.50942, 0.0, 27.306779], [8.131851, 1.5195, 17.697066], [11.548406, 1.5195, 22.491329], [14.861663, 1.5195, 27.28399], [10.462828, 0.0, 17.723421], [13.890306, 0.0, 22.510729], [17.268593, -0.0, 27.309858], [17.708771, 1.5195, 17.687744], [6.407013, 1.5195, 22.478266], [10.003065, 1.5195, 27.321942], [15.340194, -0.0, 13.983501], [4.067129, 0.0, 18.759338], [7.514614, 0.0, 23.576492], [7.997593, 1.5195, 13.983702], [11.414853, 1.5195, 18.746989], [14.847196, 1.5195, 23.571984], [8.73968, 0.0, 18.74821], [12.170185, 0.0, 23.531131], [15.531104, -0.0, 28.305892], [15.955491, 1.5195, 18.783375], [19.381093, 1.5195, 23.565934], [2.343871, 1.5195, -0.078471], [10.245312, 0.0, 15.876388], [13.67338, 0.0, 20.649565], [17.109051, 0.0, 25.441135], [17.726991, 1.5195, 15.840337], [6.437428, 1.5195, 20.627528], [9.905377, 1.5195, 25.460931], [13.699018, 0.0, 16.92752], [17.12283, 0.0, 21.689478], [5.843009, 0.0, 26.495907], [6.530684, 1.5195, 16.825348], [9.955869, 1.5195, 21.592711], [13.206055, 1.5195, 26.480584]]}}, "run_times": ["r²SCAN relaxation of a strained layer in the DFT code, 2 runs (20 atoms): 32 to 43 s each on 16 vCPUs (AMD EPYC).", "r²SCAN bands and permittivity of a strained layer in the DFT code, 2 runs (20 atoms): 186 to 239 s each on 16 vCPUs (AMD EPYC).", "r²SCAN, HSE06, dielectric-dependent hybrid and spin–orbit levels of a strained layer in the DFT code, 2 runs (20 atoms): 39 to 80 s each on 16 vCPUs (AMD EPYC).", "r²SCAN relaxation of the superlattice (120 atoms): 117 s on 16 vCPUs (Intel Xeon)."]}